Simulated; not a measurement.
{"formula": "Tl3La2NdSe6", "space_group": "C2/m", "property": "orbital make-up of the electronic states", "method": {"name": "r²SCAN+rVV10, with Löwdin's projections of the states", "program": "our DFT code", "known_error": "In our tests on 61 crystals, our DFT code and VASP agreed within 0.05 eV on a centre and 1 point on a share nine times in ten, but another choice of orbitals often changes a share by 10 to 60% of itself, and typically moves a centre by 0.1 eV, or by 0.3 for an early metal's d and 0.7 for a metal's p."}, "notes": ["Our DFT code projects the states on free atoms' orbitals, made orthogonal by Löwdin's method, and our own script averages over energy, so counts and shares are approximate.", "A shell's centre is the mean energy of the middle 80% of its filled states, over all its element's atoms, and its marks are the means around their 10% and 90% points. Its count includes its share of the bonds, so a formally empty shell has one too.", "Energies are from the valence-band top, and states are counted down to −12 eV, or −17 for Tl 6s, Tl 6p, La 5d, Nd 5d and Se 4p. A shell may have gaps between its marks, so its centre is a mean and needn't be a level. Weight in a distant band can pull a mark far out, and the centre too.", "The shares of the highest filled and the lowest empty state are means over any states that are degenerate with them. Those within 0.3 eV can differ, since a flatter band nearby can outweigh that state.", "The rest of the states lies in shells that aren't named, such as most elements' outer s, or in no orbital, as between the atoms. Most metals' empty p shells aren't projected on, so their neighbours' counts and shares take in part of that weight.", "The d shells of La and Nd are wide enough to take in part of the neighbours' states, so their weight in the filled states can be too high.", "The f shell of La is empty in the free atom, so its count is mixed in from other states, and its weight in the filled states depends much on the projection.", "r²SCAN puts the empty f levels of La too low, so their share of the lowest empty states can be too high.", "These states are calculated without spin–orbit coupling, which would split Se 4p and Tl 6p.", "The remaining notes are on the crystal's structure and ground state.", "Nd is calculated as trivalent, with its 4f electrons held in the core, so their moment and levels are left out. Its PAW file is pslibrary's, regenerated with an added f projector that was set by agreement with VASP.", "The gap in r²SCAN+rVV10 is typically 20 to 30% too narrow, by our tests.", "The ground state's values with spin–orbit coupling are our DFT code's without it, plus the changes that VASP finds in r²SCAN, since our DFT code can't add it with our PAW files that hold 4f electrons in the core."], "values": {"filled_shells": {"Tl 6s": {"electrons_per_atom": 1.9, "centre_eV": -4.6, "lower_mark_eV": -5.8, "upper_mark_eV": -1.2}, "Tl 6p": {"electrons_per_atom": 0.9, "centre_eV": null, "lower_mark_eV": null, "upper_mark_eV": -1.8}, "La 5d": {"electrons_per_atom": 1.8, "centre_eV": null, "lower_mark_eV": null, "upper_mark_eV": -1.4}, "La 4f": {"electrons_per_atom": 0.2, "centre_eV": -1.59, "lower_mark_eV": -2.8, "upper_mark_eV": -0.8}, "Nd 5d": {"electrons_per_atom": 1.8, "centre_eV": null, "lower_mark_eV": null, "upper_mark_eV": -1.4}, "Se 4p": {"electrons_per_atom": 4.6, "centre_eV": -2.21, "lower_mark_eV": -3.8, "upper_mark_eV": -1.2}}, "shares_within_0.3_eV_of_the_valence_band_top_percent": {"Se 4p": 69, "Tl 6s": 20, "La 4f": 6, "La 5d": 1, "Tl 6p": 1, "Nd 5d": 1, "the rest": 2}, "shares_within_0.3_eV_of_the_conduction_band_bottom_percent": {"La 5d": 44, "Nd 5d": 26, "Se 4p": 11, "La 4f": 7, "Tl 6p": 3, "the rest": 8}, "shares_of_the_highest_filled_state_percent": {"Se 4p": 70, "Tl 6s": 21, "La 4f": 7, "the rest": 2}, "shares_of_the_lowest_empty_state_percent": {"La 5d": 50, "Nd 5d": 28, "Se 4p": 11, "the rest": 10}}, "structure": {"cell": {"a": 7.535, "b": 13.05, "c": 8.028, "beta": 108.22}, "sites": [["Tl", "2a", 0, 0, 0], ["Tl", "4g", 0, 0.333, 0], ["La", "4h", 0, 0.1666, 0.5], ["Nd", "2d", 0, 0.5, 0.5], ["Se", "4i", 0.2427, 0, 0.7153], ["Se", "8j", 0.2359, 0.3355, 0.7141]], "relaxed_in": "r²SCAN+rVV10", "starting_structure": "a calculated one from the Alexandria database"}, "ground_state": {"method": "r²SCAN+rVV10", "program": "our DFT code", "energy_above_hull_meV_per_atom": 0, "magnetic_order_without_4f_moments": "none"}, "notes_on_the_results": {"notes": ["Part of Tl 6p lies far down, among the s bands, which pull its lower mark down to −12.3 eV, and can pull its centre too, which comes out at −4.18 eV, so neither is given as a value.", "Part of La 5d lies far down, among the s bands, which pull its lower mark down to −11.2 eV, and can pull its centre too, which comes out at −3.25 eV, so neither is given as a value.", "Part of Nd 5d lies far down, among the s bands, which pull its lower mark down to −10.7 eV, and can pull its centre too, which comes out at −3.09 eV, so neither is given as a value."]}, "run_times": {"this_property": ["Our DFT code, r²SCAN+rVV10 single point with density of states (12 atoms, 4×4×4 k-mesh, 648-point k-mesh for the density of states): 81 s on 16 vCPUs (Intel Xeon)."]}}